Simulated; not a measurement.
{"formula": "TlErP2Se6", "space_group": "P2_1", "property": "refractive index and optical absorption", "method": {"name": "r²SCAN+rVV10 by independent particles, moved to HSE06's gap, without excitons, local fields, phonons or spin–orbit coupling", "program": "our DFT code"}, "notes": ["If p, d or f levels of Tl form a band edge, spin–orbit coupling mixes them, which can brighten a weak or forbidden transition, though not one that parity forbids. The 4f electrons of Er are held in the core, so every transition from or to them is missing, and the real crystal can absorb light below these onsets.", "The onsets share the error of HSE06's gap. In our tests on six semiconductors with 4f electrons in the core, HSE06's gap was narrower than the measured one, mostly an edge of absorption, by 0.35 eV on average and by up to 0.6.", "Coordinates of k are in the reciprocal axes of the conventional cell.", "The remaining notes are on the crystal's structure and ground state.", "Er is calculated as trivalent, with its 4f electrons held in the core, so their moment and levels are left out. Its PAW file is pslibrary's, regenerated with an added f projector that was set by agreement with VASP.", "The gap in r²SCAN+rVV10 is typically 20 to 30% too narrow, by our tests.", "The ground state's values with spin–orbit coupling are our DFT code's without it, plus the changes that VASP finds in r²SCAN, since our DFT code can't add it with our PAW files that hold 4f electrons in the core."], "values": {"refractive_index_at_long_wavelengths": 2.78, "electronic_permittivity": 7.72, "refractive_index_at_589_nm": 3.08, "refractive_index_at_589_nm_by_polarisation": {"at 15° from a": 3.04, "along b": 3.05, "at 16° from c": 3.14}, "birefringence_at_long_wavelengths": 0.093, "birefringence_at_589_nm": 0.099, "abbe_number": null, "onset_of_direct_absorption_at_1_per_μm_eV": 2.43, "onset_above_band_gap_eV": 0.37, "onset_of_direct_absorption_at_10_per_μm_eV": 2.9, "direct_absorption_at_589_nm_per_μm": 0, "efficiency_of_an_ideal_solar_cell_0.5_μm_thick_by_direct_absorption_percent": 11.6}, "structure": {"cell": {"a": 6.729, "b": 7.481, "c": 10.188, "beta": 90.87}, "sites": [["Tl", "2a", 0.1787, 0, 0.491], ["Er", "2a", 0.2853, 0.776, 0.9981], ["P", "2a", 0.186, 0.2858, 0.8233], ["P", "2a", 0.3142, 0.5068, 0.7028], ["Se", "2a", 0.094, 0.6905, 0.2587], ["Se", "2a", 0.1011, 0.7204, 0.7315], ["Se", "2a", 0.1248, 0.4136, 0.0157], ["Se", "2a", 0.354, 0.4113, 0.5077], ["Se", "2a", 0.4261, 0.084, 0.8309], ["Se", "2a", 0.4262, 0.0868, 0.171]], "relaxed_in": "r²SCAN+rVV10", "starting_structure": "a calculated one from the Materials Project"}, "ground_state": {"method": "r²SCAN+rVV10", "program": "our DFT code", "energy_above_hull_meV_per_atom": 0, "magnetic_order_without_4f_moments": "none"}, "notes_on_the_results": {"notes": ["Every transition is moved up by 0.49 eV, which makes the least direct gap 2.33 eV, as in HSE06. The band gap in HSE06 is 2.06 eV, and without phonons nothing is absorbed between the two.", "The transition across r²SCAN+rVV10's least direct gap, at the zone-boundary point k = (0, 0, 0.5), is weak: its Kane energy 2|p|²/m is 0.02 eV, as a mean over polarisations. The first transition at that point whose mean Kane energy is 1 eV or more lies 1.33 eV higher.", "The polarisations' onsets lie close together: their spread, from where one reaches 1 per μm to where all do, is 0.07 eV.", "Up to 9 eV, the mean ε₂, smoothed, has a peak of 11 at 4.5 eV.", "The mean index rises by 0.3622 from 656 to 486 nm, for an Abbe number of 5.7, which doesn't count, since the crystal absorbs at or near those wavelengths.", "Sunlight (AM1.5G) offers 13.3 mA/cm² above the band gap of 2.06 eV, of which a film 500 nm thick on a mirror, with no reflection at its front, absorbs 7.2 by direct transitions. With only the radiative loss of a perfect absorber with that gap, a film's efficiency would be 11.6%."], "on_the_method": {"known_error": "We have no test with 4f electrons held in the core, and in our tests on 54 other crystals with direct gaps over 1.2 eV, it missed the refractive index measured below the gap by 3% on average."}}, "run_times": {"this_property": ["Our DFT code, HSE06 single point with band energies (20 atoms, 24 k-points, bands at 5 k-points): 5.7 min on 32 vCPUs (AMD EPYC).", "Our DFT code, r²SCAN+rVV10 single point with independent-particle optics, 2 runs (20 atoms, 36 k-points): 35 s (1 k-point for the optics, 46 empty bands) and 6.2 min (103 empty bands) on 16 vCPUs (AMD EPYC).", "Together these used 4.9 vCPU-hours."]}}